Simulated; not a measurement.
{"series": "Ions by the loss of X from Ga(OSiMe3)X2, in the gas", "what_changes": "the ligand X", "about": "These values are gathered from the members' own records, and the series may have further members that aren't given here. A pair of members is compared in the methods that have both. The methods disagree on it if two put it in opposite orders, each by more than any stated margin, and it's otherwise too close to tell if one is within that margin. Signs are counted likewise. A percentage is null where the mean size is within the margin. Agreement between methods doesn't show that they're right.", "quantities": [{"quantity": "the threshold at 0 K of dissociative attachment, with the electron on what is lost, in eV", "methods_and_checks": ["A threshold is the least energy that an electron has to bring for the parts at rest, with no barrier or resonance calculated, and a negative one means that the step gives out energy. Single points in PySCF, in a triple-zeta basis with diffuse functions (quadruple zeta for CCSD(T)), on ωB97X-D3(BJ) structures, with a shared spin–orbit shift and, unless the value is vertical, zero-point energy. A member may never have been made. Each ion has the lowest form that any start reached. Other isomers weren't searched for, and may lie lower. Thresholds of attachment aren't checked against measurements."], "members": [{"member": "e⁻ + GaH2(OSiMe3) → GaH(OSiMe3) + H⁻ (X = H)", "ωB97M-V": 2.56, "PBE0-D3(BJ)": 2.6, "r²SCAN-D4": 2.52, "B2GP-PLYP-D3(BJ)": 2.75, "CCSD(T)": 2.65}, {"member": "e⁻ + GaMe2(OSiMe3) → GaMe(OSiMe3) + CH3⁻ (X = Me)", "ωB97M-V": 3.14, "PBE0-D3(BJ)": 3.15, "r²SCAN-D4": 3.04, "B2GP-PLYP-D3(BJ)": 3.18}, {"member": "e⁻ + GaCl2(OSiMe3) → GaCl(OSiMe3) + Cl⁻ (X = Cl)", "ωB97M-V": 0.64, "PBE0-D3(BJ)": 0.65, "r²SCAN-D4": 0.62, "B2GP-PLYP-D3(BJ)": 0.7}], "agreement": {"margin": 0.05, "all methods": {"on_each_member's_sign": {"agree": 3, "disagree": 0}, "on_each_pair's_order": {"agree": 3, "disagree": 0}}, "PBE0-D3(BJ) against ωB97M-V": {"on_each_member's_sign": {"agree": 3, "disagree": 0}, "on_each_pair's_order": {"agree": 3, "disagree": 0}, "mean_difference": 0.02, "mean_absolute_difference_as_percent_of_the_mean_size": 0.9, "mean_absolute_difference_in_changes_between_members_as_percent_of_their_mean_size": 1.2}, "r²SCAN-D4 against ωB97M-V": {"on_each_member's_sign": {"agree": 3, "disagree": 0}, "on_each_pair's_order": {"agree": 3, "disagree": 0}, "mean_difference": -0.0533, "mean_absolute_difference_as_percent_of_the_mean_size": 2.5, "mean_absolute_difference_in_changes_between_members_as_percent_of_their_mean_size": 3.2}, "B2GP-PLYP-D3(BJ) against ωB97M-V": {"on_each_member's_sign": {"agree": 3, "disagree": 0}, "on_each_pair's_order": {"agree": 3, "disagree": 0}, "mean_difference": 0.0967, "mean_absolute_difference_as_percent_of_the_mean_size": 4.6, "mean_absolute_difference_in_changes_between_members_as_percent_of_their_mean_size": 6.0}}}, {"quantity": "the threshold at 0 K of dissociative ionisation, in eV", "methods_and_checks": ["A threshold is the least energy that an electron has to bring for the parts at rest, with no barrier or resonance calculated, and a negative one means that the step gives out energy. Single points in PySCF, in a triple-zeta basis with diffuse functions (quadruple zeta for CCSD(T)), on ωB97X-D3(BJ) structures, with a shared spin–orbit shift and, unless the value is vertical, zero-point energy. A member may never have been made. Each ion has the lowest form that any start reached. Other isomers weren't searched for, and may lie lower. The check that follows covers only the members that are marked as within it. On 16 measured thresholds of dissociative ionisation (of halomethanes, three hydrides and three carbonyls), ωB97M-V is off by a mean of 0.25 eV (2.1%), which passes the limit of 3% that was set beforehand, as do its trends."], "members": [{"member": "e⁻ + GaH2(OSiMe3) → GaH(OSiMe3)⁺ (rearranged) + H + 2 e⁻ (X = H)", "note": "GaH(OSiMe3)⁺ has 1 new Ga–Si contact at a bonding distance (2.61 Å). So this value isn't comparable with an intact ion's.", "ωB97M-V": 10.09, "PBE0-D3(BJ)": 9.95, "r²SCAN-D4": 10.04, "B2GP-PLYP-D3(BJ)": 10.07, "CCSD(T)": 10.21}, {"member": "e⁻ + GaMe2(OSiMe3) → GaMe(OSiMe3)⁺ + CH3 + 2 e⁻ (X = Me)", "ωB97M-V": 9.48, "PBE0-D3(BJ)": 9.37, "r²SCAN-D4": 9.31, "B2GP-PLYP-D3(BJ)": 9.38}, {"member": "e⁻ + GaCl2(OSiMe3) → GaCl(OSiMe3)⁺ (rearranged) + Cl + 2 e⁻ (X = Cl)", "note": "GaCl(OSiMe3)⁺ has 1 stretched or broken Si–C bond (4.68 Å), 1 new Ga–C contact at a bonding distance (1.91 Å) and 1 new Cl–Si contact at a bonding distance (2.26 Å). So this value isn't comparable with an intact ion's.", "ωB97M-V": 10.21, "PBE0-D3(BJ)": 10.18, "r²SCAN-D4": 10.25, "B2GP-PLYP-D3(BJ)": 10.21}], "agreement": {"margin": 0.05, "all methods": {"on_each_member's_sign": {"agree": 3, "disagree": 0}, "on_each_pair's_order": {"agree": 3, "disagree": 0}}, "PBE0-D3(BJ) against ωB97M-V": {"on_each_member's_sign": {"agree": 3, "disagree": 0}, "on_each_pair's_order": {"agree": 3, "disagree": 0}, "mean_difference": -0.0933, "mean_absolute_difference_as_percent_of_the_mean_size": 0.9, "mean_absolute_difference_in_changes_between_members_as_percent_of_their_mean_size": 15.1}, "r²SCAN-D4 against ωB97M-V": {"on_each_member's_sign": {"agree": 3, "disagree": 0}, "on_each_pair's_order": {"agree": 3, "disagree": 0}, "mean_difference": -0.06, "mean_absolute_difference_as_percent_of_the_mean_size": 0.9, "mean_absolute_difference_in_changes_between_members_as_percent_of_their_mean_size": 28.8}, "B2GP-PLYP-D3(BJ) against ωB97M-V": {"on_each_member's_sign": {"agree": 3, "disagree": 0}, "on_each_pair's_order": {"agree": 3, "disagree": 0}, "mean_difference": -0.04, "mean_absolute_difference_as_percent_of_the_mean_size": 0.4, "mean_absolute_difference_in_changes_between_members_as_percent_of_their_mean_size": 13.7}}}, {"quantity": "the threshold at 0 K of dissociative attachment, with the electron on what remains, in eV", "methods_and_checks": ["A threshold is the least energy that an electron has to bring for the parts at rest, with no barrier or resonance calculated, and a negative one means that the step gives out energy. Single points in PySCF, in a triple-zeta basis with diffuse functions (quadruple zeta for CCSD(T)), on ωB97X-D3(BJ) structures, with a shared spin–orbit shift and, unless the value is vertical, zero-point energy. A member may never have been made. Each ion has the lowest form that any start reached. Other isomers weren't searched for, and may lie lower. Thresholds of attachment aren't checked against measurements."], "members": [{"member": "e⁻ + GaH2(OSiMe3) → GaH(OSiMe3)⁻ + H (X = H)", "ωB97M-V": 1.59, "PBE0-D3(BJ)": 1.58, "r²SCAN-D4": 1.63, "B2GP-PLYP-D3(BJ)": 1.65, "CCSD(T)": 1.63}, {"member": "e⁻ + GaMe2(OSiMe3) → GaMe(OSiMe3)⁻ + CH3 (X = Me)", "ωB97M-V": 1.57, "PBE0-D3(BJ)": 1.6, "r²SCAN-D4": 1.43, "B2GP-PLYP-D3(BJ)": 1.59}, {"member": "e⁻ + GaCl2(OSiMe3) → GaCl(OSiMe3)⁻ + Cl (X = Cl)", "ωB97M-V": 1.27, "PBE0-D3(BJ)": 1.39, "r²SCAN-D4": 1.41, "B2GP-PLYP-D3(BJ)": 1.37}], "agreement": {"margin": 0.05, "all methods": {"on_each_member's_sign": {"agree": 3, "disagree": 0}, "on_each_pair's_order": {"agree": 1, "disagree": 0, "too_close_to_tell": 2}}, "PBE0-D3(BJ) against ωB97M-V": {"on_each_member's_sign": {"agree": 3, "disagree": 0}, "on_each_pair's_order": {"agree": 2, "disagree": 0, "too_close_to_tell": 1}, "mean_difference": 0.0467, "mean_absolute_difference_as_percent_of_the_mean_size": 3.6, "mean_absolute_difference_in_changes_between_members_as_percent_of_their_mean_size": 40.6}, "r²SCAN-D4 against ωB97M-V": {"on_each_member's_sign": {"agree": 3, "disagree": 0}, "on_each_pair's_order": {"agree": 1, "disagree": 0, "too_close_to_tell": 2}, "mean_difference": 0.0133, "mean_absolute_difference_as_percent_of_the_mean_size": 7.2, "mean_absolute_difference_in_changes_between_members_as_percent_of_their_mean_size": 87.5}, "B2GP-PLYP-D3(BJ) against ωB97M-V": {"on_each_member's_sign": {"agree": 3, "disagree": 0}, "on_each_pair's_order": {"agree": 2, "disagree": 0, "too_close_to_tell": 1}, "mean_difference": 0.06, "mean_absolute_difference_as_percent_of_the_mean_size": 4.1, "mean_absolute_difference_in_changes_between_members_as_percent_of_their_mean_size": 25.0}}}]}